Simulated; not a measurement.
{"title": "A matched pair for the selective deposition of Al₂O₃: AlMe₂(OiPr), with no inhibitor, on Mo(110) and on SiO₂", "precursor": "AlMe₂(OiPr) [isopropoxodimethylaluminium]", "series": ["Selective deposition: AlMe₂(OiPr) [isopropoxodimethylaluminium], with no inhibitor, on two surfaces. The first is each member in turn, and the second is amorphous SiO₂ with 4.1 OH per nm²", "Selective deposition: each precursor, with no inhibitor, on two surfaces. The first is bare Mo(110), and the second is amorphous SiO₂ with 4.1 OH per nm²"], "method": "Plane-wave PAW DFT, on periodic slabs. Learned potentials quenched any glass and proposed the poses and paths, and r²SCAN+rVV10 refined the lowest, so it gives the structures, bond lengths and charges. The other functionals' energies are single points on those structures, with hybrids only where the slab has a gap. A lower pose or path may exist, and only a few sorts of first reaction were searched.", "known_errors": "Such calculations failed our test of whether they predict a measured selectivity. A kinetic rule, which we fixed beforehand, turned their energies into a call of growth on one surface, on the other, or with no selectivity. It was right for 22 of 50 published cases (44%), where always saying “no selectivity” is right for 25. Of the 25 selective cases it got 6 and had 3 backwards, and it called 9 of the other 25 selective. Where all the functionals agreed it was right for 19 of 38. On 24 further cases it got 11, as does that same guess. This tests the slabs, the energies and that rule together, and says nothing of any one energy's accuracy. The simpler comparisons of rates that are given here weren't tested themselves, and neither they nor the methods' agreement should be read as a forecast of whether or where a film grows. Each surface is one small, ideal patch, which is taken to stay as it is. A rate is that of the most reactive site that was found, however scarce, so a face with few such sites can seem as reactive as one with many. Steps, grain boundaries, dirt, later reactions, the precursor's decomposition in the gas and the growth of nuclei are left out, so a ratio of first steps' rates isn't a film's selectivity. This method's transition states missed our check against measurements: r²SCAN+rVV10 put 18 of 19, mostly of small molecules on silicon and metals, lower against the gas than experiments do, and was off by 0.38 eV on average (76% of their mean size, or 3.7 decades in a rate at 250 °C), and rev-vdW-DF2 by 0.30 eV (59%). A second check judged r²SCAN+rVV10's mean errors by pass marks that we fixed beforehand. Its measurements are mostly of small molecules, and its desorptions mostly of weakly bound ones, near 200 K. The 55 free-energy barriers to desorption from metals were 22% off, mostly too high, which passes, but is no better than guessing one value for all (rev-vdW-DF2 was 30% off, mostly too low, and misses). Without Au and Ag r²SCAN+rVV10's error is 32%, which would miss. The 31 on bare oxides and graphite were 18% off, which passes (rev-vdW-DF2 was 29% off, and misses). The 20 prefactors of desorption were 1.5 decades off, mostly too high, which only just passes, but is no better than guessing one value for all. The 16 free-energy barriers to a first reaction on metals were 26% off, mostly too low, which misses (rev-vdW-DF2 was 26% off, mostly too low, and misses). The 14 free-energy barriers to a layer's decomposition on metals were 51% off, mostly too high, which misses, and is no better than guessing one value for all (rev-vdW-DF2 was 50% off, and misses). The worst was four times too high, in a perfect layer that left its fragments no free site, and 3 more layers gave no value. The 10 chances that a precursor reacts at a collision were 4.2 decades off, too high in 8, which misses, and is no better than guessing one value for all (rev-vdW-DF2 was 4.0 decades off, too high in 8, and misses). About half of those references are our estimates from the dose that saturates a face, whereas the calculation is for its best site. The 12 chances that H₂ or CH₄ reacts at a collision with a metal were 1.6 decades off, too high in 12, which passes (rev-vdW-DF2 was 1.0 decades off, too high in 10, and passes). The 43 full layers' densities were 27% off, which misses. On metals the outcome was right for 42 of 43 molecules that react on heating, and 18 of 27 that leave whole, which misses. Another 5 of its slowest cases hadn't ended. No rate was checked for a precursor of Mo, Ru or Hf, on a native oxide, or for any precursor on a layer. The SiO₂ slab isn't in its lowest form. The values here count from the slab as it was prepared, unless they say otherwise.", "definitions": "Energies are electronic ones, in eV, with no zero-point term. A binding energy, a top and a reaction energy count from the surface and the molecule apart, and are negative where they lie lower. A reaction's top is its highest saddle, or what stands in for one, and its products may lie higher still. Its barrier is that top above the whole molecule's bound state, as it's given. No barrier was searched between that state and the gas or a path's start, so the desorption barrier is taken as the binding's size. A reaction's values are those of the site where its path was followed, and its product may lie lower at another. A table of the fastest reaction's rates takes each method's own fastest at each temperature. A star marks what is bound to the surface, and ·H a molecule or ligand that has taken up a hydrogen.", "rates": {"about": "Rates are by transition-state theory, from each named method's energies on r²SCAN+rVV10's structures, with a value for each temperature. The spread is the range of the methods' logarithms. rev-vdW-DF2 and optB88-vdW are close kin, so their agreement shows little. Gases are ideal, with their translation, rigid rotation, symmetry number and spin. Calculated vibrations are r²SCAN+rVV10's harmonic ones, of the whole molecule and of the surface's light atoms that it engages. A small imaginary one counts as real, and any under 50 cm⁻¹ is raised to that. Estimated vibrations come from a rule of ours, which turns a gas's rigid motions into soft vibrations and is fitted to calculated ones, so their prefactors are only typical ones. On 919 calculated states, most of them outside that fit, it misses the free energy's thermal part by 12% on average (about 13-fold in a rate at 280 °C), and by far more with bulky ligands, so it's shifted to match a like calculated state where there is one. Every site is taken to cover 0.2 nm², to match the calculated one, to ignore its neighbours and to trap each molecule that strikes it while it's empty. Desorption follows from that by detailed balance. “At once” marks a constant over kT/h, about 10¹³ s⁻¹, where this theory fails and no spread is given. A reaction's rate is how fast an unreacted site is converted for good, if that were its only reaction. A product can fall back until its by-product leaves, or until a further step uses it up, which is assumed to take a second. Only the time that a site spends unreacted is counted, so a rate can exceed that step's. A reaction with no barrier, whose product lies below the bound molecule, is taken straight from the gas, with no wait as that molecule, so its rate is an upper limit. An H atom that splits off an arriving molecule on a metal is assumed not to return. The rate includes the wait for a molecule, so it can't exceed the collisions, and methods that all reach that limit may still differ on the barrier. Tunnelling, other conformers and a weakly bound molecule's free gliding are left out, so the spread isn't the whole error. These are single steps on an ideal face, and not rates of growth.", "celsius": [150, 250, 350], "pressures_Pa": {"precursor": 10}}, "surfaces": {"Mo(110)": {"is": "bare Mo(110)", "work_function_eV": {"r²SCAN+rVV10": 4.74}}, "SiO₂": {"is": "amorphous SiO₂ with 4.1 OH per nm²", "note": "This is one patch of 1.5 nm² of one glass, whose sites differ from each other and from other patches'. It has strained small rings, and hollows about 5 Å deep.", "its_form_here": "These are the values of another form of the surface, 0.02 eV below the prepared one in r²SCAN+rVV10, to which it relaxed once a molecule was taken off.", "slab's_band_edges_from_the_vacuum_eV": {"r²SCAN+rVV10": {"highest_filled": -7.92, "lowest_empty": -1.73}, "HSE06-D3(BJ)": {"highest_filled": -8.86, "lowest_empty": -1.55}}}}, "precursor_on_the_clean_surfaces": {"Mo(110)": {"cell": "1.12 nm², 64 atoms before the gas, 3×3 k-points and 540 eV", "whole_molecule": {"held_by": "3 bonds between its Al and the face's Mo, 2 bonds between its O and the face's Mo and 1 bond between its C and the face's Mo", "shortest_distances_Å": {"its Al to the face's Mo": 2.7, "its O to the face's Mo": 2.21, "its C to the face's Mo": 2.5}, "its_most_stretched_bond": "Al–O, by 11%", "bader_charge_of_the_bound_molecule_e": -0.39, "binding_energy_eV": {"r²SCAN+rVV10": -2.87, "rev-vdW-DF2": -2.5, "optB88-vdW": -2.5, "spread": "0.37 eV (13%)"}, "vibrations": "calculated", "desorption": {"log10_prefactor_per_second_at_250_C": 20.2, "log10_rate_constant_per_second": {"r²SCAN+rVV10": [-13.7, -7.2, -2.8], "rev-vdW-DF2": [-9.3, -3.6, 0.2], "optB88-vdW": [-9.2, -3.6, 0.2], "spread": [4.5, 3.6, 3.0]}}}, "fastest_reaction_by_r²SCAN+rVV10_at_250_C": {"equation": "AlMe₂(OiPr) → C₅H₁₂AlO* + H*, by C–H scission", "doubts": ["Some of these results are doubtful; see the notes after them."], "sort": "scission of one of its C–H bonds", "lengths_at_its_top_Å": {"C–H, parting": 1.46}, "bader_charge_of_the_gas's_atoms_at_its_end_e": -1.11, "barrier_eV": {"r²SCAN+rVV10": 0.29, "rev-vdW-DF2": 0.28, "optB88-vdW": 0.37, "spread": "0.09 eV (31%)"}, "reaction_energy_eV": {"r²SCAN+rVV10": -3.83, "rev-vdW-DF2": -3.39, "optB88-vdW": -3.31, "spread": "0.52 eV (14%)"}, "vibrations": "calculated and estimated", "log10_prefactor_per_second_at_250_C": 12.7, "notes_on_the_results": {"doubts": ["Another proposed path, which might be lower, came to nothing in DFT."]}}, "log10_rate_of_the_fastest_reaction_per_site_per_second": {"r²SCAN+rVV10": [4.4, 4.3, 4.3], "rev-vdW-DF2": [4.4, 4.3, 4.3], "optB88-vdW": [4.4, 4.3, 4.3], "spread": [0.0, 0.0, 0.0]}, "other_reactions": [{"equation": "AlMe₂(OiPr) → AlMe(OiPr)* + Me*", "doubts": ["Some of these results are doubtful; see the notes after them."], "r²SCAN+rVV10": {"reaction_energy_eV": -3.42}, "notes_on_the_results": {"doubts": ["One of its bonds parts where no saddle was located, so its saddle is that of another stage.", "Its reaction energy is that of a lower form of the product, to which no way was calculated."]}}, {"equation": "AlMe₂(OiPr) → AlMe₂* + OiPr*", "doubts": ["Some of these results are doubtful; see the notes after them."], "r²SCAN+rVV10": {"reaction_energy_eV": -2.85}, "notes_on_the_results": {"doubts": ["At 250 °C its product mostly falls back.", "Another proposed path, which might be lower, came to nothing in DFT."]}}]}, "SiO₂": {"cell": "1.45 nm², 101 atoms before the gas, 1×1 k-points and 540 eV", "whole_molecule": {"held_by": "1 bond between its Al and the face's O and 1 hydrogen bond between its O and the face's H", "shortest_distances_Å": {"its Al to the face's O": 1.99, "its O to the face's H": 1.37}, "its_most_stretched_bond": "Al–O, by 5%", "bader_charge_of_the_bound_molecule_e": 0.12, "binding_energy_eV": {"r²SCAN+rVV10": -1.82, "rev-vdW-DF2": -1.62, "optB88-vdW": -1.93, "HSE06-D3(BJ)": -1.81, "ωB97M-V": -1.75, "spread": "0.31 eV (17%)"}, "vibrations": "calculated", "desorption": {"log10_prefactor_per_second_at_250_C": 20.6, "log10_rate_constant_per_second": {"r²SCAN+rVV10": [-0.5, 3.6, 6.3], "rev-vdW-DF2": [2.0, 5.5, 7.9], "optB88-vdW": [-1.8, 2.5, 5.4], "HSE06-D3(BJ)": [-0.4, 3.6, 6.3], "ωB97M-V": [0.4, 4.2, 6.9], "spread": [3.8, 3.0, 2.5]}}}, "fastest_reaction_by_r²SCAN+rVV10_at_250_C": {"equation": "O–H* + AlMe₂(OiPr) → O–AlMe₂* + iPrOH", "doubts": ["Some of these results are doubtful; see the notes after them."], "sort": "exchange of its OiPr with the face's O–H", "reaction_energy_with_the_by_product_in_the_gas_eV": {"r²SCAN+rVV10": -1.16, "rev-vdW-DF2": -0.99, "optB88-vdW": -1.08, "HSE06-D3(BJ)": -1.17, "ωB97M-V": -1.14, "spread": "0.18 eV (16%)"}, "desorption_barrier_of_the_by_product_eV": {"r²SCAN+rVV10": 0.92, "rev-vdW-DF2": 0.85, "optB88-vdW": 0.93, "HSE06-D3(BJ)": 0.87, "ωB97M-V": 0.87, "spread": "0.08 eV (9%)"}, "vibrations": "calculated", "notes_on_the_results": {"doubts": ["No barrier was found on the path to its product, so its rate is an upper limit."]}}, "log10_rate_of_the_fastest_reaction_per_site_per_second": {"r²SCAN+rVV10": [4.4, 4.3, 4.3], "rev-vdW-DF2": [4.4, 4.3, 4.3], "optB88-vdW": [4.4, 4.3, 4.3], "HSE06-D3(BJ)": [4.4, 4.3, 4.3], "ωB97M-V": [4.4, 4.3, 4.3], "spread": [0.0, 0.0, 0.0]}, "other_reactions": [{"equation": "O–H* + AlMe₂(OiPr) → O–AlMe(OiPr)* + CH₄", "r²SCAN+rVV10": {"reaction_energy_with_the_by_product_in_the_gas_eV": -3.22}}, {"equation": "AlMe₂(OiPr) → AlC₄H₁₀O* + CH₃*", "r²SCAN+rVV10": {"reaction_energy_eV": -2.13}}]}}, "comparison": {"about": "These are calculated steps on ideal slabs, and no forecast of whether or where a film grows, even where the methods agree. A rule that we built on such steps called 22 of 50 published cases of selective deposition rightly (44%), where always saying “no selectivity” gets 25. What follows comes from the same states as the rates above. The precursor's uptake is how often an empty site gains it for at least a second. Where the bound molecule stays that long, every collision is assumed to count, less any that a calculated saddle before that state turns back. Otherwise it's the collisions times the chance of its likeliest reaction that leaves its central atom there. It has a range where a product can fall back or carry that atom off, or where the whole molecule, if it ignored its neighbours, would fill most sites but leaves within a second, as the further step that uses that state up takes a second or no time. Where r²SCAN+rVV10 has a by-product leave within that second, its calculated exit is the further step, and gives no range.", "log10_of_the_precursor's_uptake_on_Mo(110)_over_that_on_SiO₂": {"r²SCAN+rVV10": [0.0, 0.0, 0.0], "rev-vdW-DF2": [0.0, 0.0, 0.0], "optB88-vdW": [0.0, 0.0, 0.0], "spread": [0.0, 0.0, 0.0]}, "at_250_C": "By r²SCAN+rVV10, on Mo(110) the precursor binds by 2.9 eV and stays, and is assumed to be taken up at every collision, which is an upper limit, as any barrier on its way in is left out. On SiO₂ the precursor is taken up by reacting (O–H* + AlMe₂(OiPr) → O–AlMe₂* + iPrOH), at about 10^4 s⁻¹. On SiO₂ DFT didn't search for a barrier on the way to that path's start, so the rate may be too high. Its calculated uptake is within tenfold on the two by all 3 methods. It's over 1 s⁻¹ on both by all 3 methods."}, "run_times": {"about": "Measured hours of all the calculations that this pair draws on, most of which other records share. A card is a GPU.", "programs": ["dft", "dft", "PET-MAD-S 1.6.0", "simple-dftd3 1.7"], "r²SCAN+rVV10": {"core_hours": 523.16}, "rev-vdW-DF2": {"core_hours": 35.83}, "optB88-vdW": {"core_hours": 26.92}, "HSE06-D3(BJ)": {"core_hours": 10.38, "card_hours": 0.03}, "ωB97M-V": {"core_hours": 27.28, "card_hours": 0.06}, "searches, and other runs": {"core_hours": 159.09, "card_hours": 0.08}}}